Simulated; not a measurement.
{"formula": "C7H4O2SZn", "space_group": "C2/c", "property": "spin–orbit splittings at the band edges", "method": {"name": "r²SCAN with spin–orbit coupling", "program": "dft", "known_error": "In our tests on 11 semiconductors with no atom heavier than tellurium, r²SCAN's split-off energies were typically 5% under the measured ones (in Carrier and Wei, arXiv:cond-mat/0403409), while its gaps are usually too narrow, and its spin splittings have had only one test against measurement (Sakano et al., arXiv:1205.3005)."}, "notes": ["The bands, and so the gap, were made self-consistent with spin–orbit coupling, with no atom moved.", "The crystal has an inversion, which with time reversal keeps every level twofold, so no band's spins are split.", "The remaining notes are on the crystal's structure and ground state.", "The gap in r²SCAN+rVV10 is typically 20 to 30% too narrow, by our tests."], "values": {"r²SCAN_gap_without_the_coupling_eV": 2.95, "r²SCAN_gap_with_the_coupling_eV": 2.95, "valence_top_at": "Γ", "conduction_bottom_at": "Γ", "valence_spin_splitting_meV": 0, "valence_spin_splitting_coefficient_α_eV_Å": 0, "conduction_spin_splitting_meV": 0, "conduction_spin_splitting_coefficient_α_eV_Å": 0}, "structure": {"cell": {"a": 27.081, "b": 7.484, "c": 6.904, "beta": 91.53}, "sites": [["Zn", "8f", 0.2192, 0.0364, 0.1378], ["H", "8f", 0.0067, 0.196, 0.4424], ["H", "8f", 0.036, 0.5121, 0.4302], ["H", "8f", 0.0668, 0.0507, 0.9145], ["H", "8f", 0.1251, 0.4268, 0.8991], ["C", "8f", 0.0456, 0.226, 0.4268], ["C", "8f", 0.0618, 0.4021, 0.4206], ["C", "8f", 0.0792, 0.087, 0.4103], ["C", "8f", 0.1117, 0.4369, 0.402], ["C", "8f", 0.1295, 0.1197, 0.3877], ["C", "8f", 0.1461, 0.2986, 0.3851], ["C", "8f", 0.1984, 0.3556, 0.3666], ["O", "8f", 0.2106, 0.4921, 0.9311], ["O", "8f", 0.2307, 0.2589, 0.288], ["S", "8f", 0.1671, 0.0749, 0.8706]], "relaxed_in": "r²SCAN+rVV10", "starting_structure": "a measured one from the Crystallography Open Database"}, "ground_state": {"method": "r²SCAN+rVV10", "program": "dft", "energy_above_hull_meV_per_atom": 228, "magnetic_order": "none"}, "notes_on_the_results": {"notes": ["Without the coupling, neither edge is a threefold level that lies clear of the other bands, so no split-off energy is given."]}, "run_times": {"this_property": ["r²SCAN single point, 2 runs (60 atoms): 8 s (12 k-points) and 16 s (60 k-points) on 16 vCPUs (AMD EPYC).", "r²SCAN single point with band energies, 2 runs (60 atoms, 12 k-points): 9 s (bands at 5 k-points) and 19 s (bands at 38 k-points) on 16 vCPUs (AMD EPYC).", "r²SCAN+SOC single point with band energies (60 atoms, 12 k-points, with a search for the band edges over many further k-points): 24 s on 16 vCPUs (AMD EPYC).", "Together these used 20 vCPU-minutes."]}}